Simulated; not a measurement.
{"formula": "Co2O(CO3)2", "space_group": "C2", "property": "effective masses", "method": {"name": "r²SCAN+U without spin–orbit coupling or phonons, as the bare bands' conductivity masses, averaged over each edge's carriers at 300 K", "program": "The DFT code and BoltzTraP2 26.3.1"}, "notes": ["A carrier's mass is the harmonic mean over directions.", "The distance to the next band is the least at one k-point, among the states within 0.1 eV of the edge.", "The moments are held in their order, which a real crystal may have lost at 300 K. Another order, even of nearly the same energy, can halve or double a heavy mass.", "Values are capped at 50 mₑ. A heavier mass is only rough, and the interpolation's noise can make it far too light.", "These masses can depend strongly on the U, and with the same U two codes differed by a quarter in one of our tests. Real carriers in such a crystal may hop as small polarons, which are left out.", "Coordinates of k are in the reciprocal axes of the conventional cell.", "The remaining notes are on the crystal's structure and ground state.", "In our tests on oxides, the gap in r²SCAN with a U missed measured ones by 0.5 eV on average, and was about as often too wide as too narrow.", "r²SCAN+U can choose the wrong magnetic order, or give one to a crystal that really has none."], "caution": "Some of these results are doubtful; see the notes after them.", "structure": {"cell": {"a": 13.144, "b": 8.071, "c": 10.303, "beta": 88.66}, "sites": [["Co", "4c", -0.0045, 0, 0.1671], ["Co", "4c", 0.1573, 0.4956, 0.6069], ["Co", "4c", 0.1922, 0.5301, 0.2779], ["C", "4c", -0.0156, 0.3381, 0.7355], ["C", "4c", 0.1392, 0.813, 0.7328], ["C", "4c", 0.1813, 0.8492, 0.2381], ["O", "2a", 0, -0.0042, 0], ["O", "4c", 0.0369, 0.2089, 0.7565], ["O", "4c", 0.0234, 0.4533, 0.6621], ["O", "4c", 0.1049, 0.3569, 0.2162], ["O", "4c", 0.0419, 0.8053, 0.733], ["O", "4c", 0.1366, 0.9858, 0.2233], ["O", "4c", 0.1514, 0.7147, 0.1813], ["O", "4c", 0.1947, 0.5084, 0.4456], ["O", "4c", 0.1969, 0.7008, 0.6878], ["O", "4c", 0.1762, 0.9471, 0.784], ["O", "4c", 0.2412, 0.333, 0.6881]], "relaxed_in": "r²SCAN+U (U = 2.3 eV on Co)", "starting_structure": "a calculated one from the Materials Project"}, "values": {"electron_mass_mₑ": "over 50", "electron_masses_by_direction_mₑ": {"along b": 41, "at 2° from a": "over 50", "at 2° from the normal to the ab plane": "over 50"}, "electron_density_of_states_mass_mₑ": 19, "effective_density_of_conduction_states_at_300_K_per_cm3": 2.1e+21, "conduction_bottom_at": "zone-boundary point k = (0.5, 0.5, 0)", "distance_to_the_next_conduction_band_of_its_spin_eV": 0.06, "hole_mass_mₑ": 8.4, "hole_masses_by_direction_mₑ": {"along a": 4.1, "along b": 9.2, "normal to the ab plane": "over 50"}, "hole_density_of_states_mass_mₑ": 11, "effective_density_of_valence_states_at_300_K_per_cm3": 8.8e+20, "valence_top_at": "Γ", "distance_to_the_next_valence_band_of_its_spin_eV": 0.04}, "ground_state": {"method": "r²SCAN+U", "program": "dft", "energy_above_hull_meV_per_atom": 152, "magnetic_order": "antiferromagnetic"}, "notes_on_the_results": {"notes": ["Electrons, whose edge lies at the zone-boundary point k = (0.5, 0.5, 0): 41.4 mₑ along b, 400 at 2° from a and 3800 at 2° from the normal to the ab plane, with a harmonic mean of 110. Their density-of-states mass, with all bands and valleys, is 19.0 mₑ. At the edge's own wavevector, the next band of its spin lies 0.10 eV higher. Among the states within 0.1 eV of the edge, that vertical distance falls to about 0.06 eV.", "Holes, whose edge lies at Γ: 4.10 mₑ along a, 9.20 along b and 150 normal to the ab plane, with a harmonic mean of 8.36. Their density-of-states mass, with all bands and valleys, is 10.7 mₑ. At the edge's own wavevector, the next band of its spin lies 0.07 eV lower. Among the states within 0.1 eV of the edge, that vertical distance falls to about 0.04 eV.", "HSE06 puts the valence top at zone-boundary point k = (0.5, 0.5, 0), so the holes' masses may differ from these.", "The gap of these bands, 1.70 eV, is well under HSE06's, 3.10, but HSE06 can overstate the gaps of such compounds, so either may be the nearer.", "The remaining notes are on the crystal's structure and ground state.", "The crystal's relaxation moved far from the starting structure."], "on_the_method": {"known_error": "We have no test on magnets or on bands as narrow as its electrons' and holes', whose masses depend strongly on the functional and the U, and whose real carriers often hop as small polarons."}}, "run_times": {"this_property": ["r²SCAN+U single point with band energies, 5 runs (33 atoms, 75 k-points, spin-polarised): from 1.7 min (bands at 1 k-point) to 10 min (bands at 320 k-points) on 16 vCPUs, summing to 26 min.", "BoltzTraP2, band interpolation and Boltzmann transport (33 atoms, 14 bands, 309 irreducible k-points): 4 s on 4 vCPUs (AMD EPYC).", "Together these used 7.0 vCPU-hours."]}}